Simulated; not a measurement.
{"formula": "Bi2SeS2", "space_group": "Immm", "property": "dielectric response", "method": {"name": "r²SCAN perturbation theory for the field, and r²SCAN+rVV10 finite displacements for the vibrations, at 0 K", "program": "dft", "known_error": "In our tests of r²SCAN on salts of Pb or Bi, without spin–orbit coupling, the electronic permittivity was typically 26% too low where it was over 10 (6 crystals)."}, "notes": ["The indices and the reflectance, at normal incidence, hold well below the gap and above the vibrations, and the polarisability is by Clausius and Mossotti's relation. A single permittivity is a mean over directions, and the single index and the reflectance follow from the mean electronic permittivity. The principal indices are listed lowest first, and the birefringence is their spread.", "Tensors have x along a and y in the plane of a and b, and a Born tensor is that of the atom at its site's listed position, with a row for each direction of the field.", "The listed frequencies are harmonic, at Γ and transverse, with each degenerate set given once, and a negative one is imaginary. Stability away from Γ wasn't calculated.", "The remaining notes are on the crystal's structure and ground state.", "The ground state's two gaps alone don't show whether spin–orbit coupling has inverted the bands.", "Without spin–orbit coupling, the gap in r²SCAN+rVV10 of a compound of Pb, Bi or Po can be far wider than the real one, as it is in PbTe and Bi₂Te₃.", "With spin–orbit coupling a gap in r²SCAN+rVV10 is usually too narrow, unless the bands are inverted, so it needn't be nearer the real one than the gap without."], "caution": "Some of these results are doubtful; see the notes after them.", "values": {"static_permittivity": null, "electronic_permittivity": 14.7, "ionic_permittivity": null, "refractive_index": 3.83, "principal_refractive_indices": [3.483, 3.975, 4.021], "birefringence": 0.537, "reflectance_below_the_gap": 0.344, "electronic_polarisability_Å3_per_formula_unit": 28.8, "static_permittivity_tensor": null, "electronic_permittivity_tensor": [[16.2, 0, 0], [0, 15.8, 0], [0, 0, 12.1]], "born_charges_e": [{"site": "Bi", "mean": 6.42, "tensor": [[7.5, 0, 0], [0, 6.63, 0], [0, 0, 5.14]]}, {"site": "Se", "mean": -3.91, "tensor": [[-6.33, 0, 0], [0, -0.24, 0], [0, 0, -5.16]]}, {"site": "S", "mean": -4.47, "tensor": [[-4.33, 0, 0], [0, -6.51, 0], [0, 0, -2.56]]}], "infrared_active_frequencies_cm-1": [-6, 26, 68, 125, 172, 215], "permittivity_that_each_adds": null, "other_optical_frequencies_cm-1": [49, 54, 102, 177, 201, 214], "highest_polar_longitudinal_frequency_cm-1": 263}, "structure": {"cell": {"a": 4.083, "b": 5.559, "c": 12.976}, "sites": [["Bi", "4i", 0, 0, 0.1607], ["Se", "2b", 0, 0.5, 0.5], ["S", "4j", 0.5, 0, 0.3082]], "relaxed_in": "r²SCAN+rVV10", "starting_structure": "a calculated one from the Alexandria database"}, "ground_state": {"method": "r²SCAN+rVV10", "program": "dft", "energy_above_hull_meV_per_atom": 81, "magnetic_order": "none"}, "notes_on_the_results": {"notes": ["The least direct gap is only 1.06 eV in r²SCAN+rVV10, whose gaps are usually too narrow, and spin–orbit coupling is left out, so the electronic permittivity and the figures that follow from it may be far off.", "The static permittivity is too unsure to count as a result. A polar vibration, at 6i cm⁻¹, is too near zero to tell whether the crystal would distort, since for such a vibration a real frequency under 20 cm⁻¹ can't be told from an imaginary one. From the electrons and the real vibrations alone, the static permittivity would be 1098 along a, 231 along b and 31.5 along c, with a mean of 453. That leaves out a polar vibration that came out imaginary or at zero, so a real crystal's value may be far higher for a field along that vibration's dipole.", "The lowest optical vibration's kinetic energy is 83% Se, and the highest one's 77% S and 21% Se.", "Spin–orbit coupling more than halves the gap in r²SCAN+rVV10, so these values, which leave it out, may be far off.", "The structure's symmetry forbids piezoelectricity.", "The remaining notes are on the crystal's structure and ground state.", "Another structure of this formula, one built by analogy with a form of Bi₂Te₂Se, in space group R-3m, lies 39 meV per atom below the crystal."]}, "run_times": {"this_property": ["r²SCAN+rVV10 finite-difference Γ-point phonons with their ground state, 2 runs (5 atoms): 24 s (160 k-points) and 70 s (576 k-points) on 16 vCPUs (AMD EPYC).", "r²SCAN DFPT permittivity and Born charges with their ground state (5 atoms, 160 k-points, 1,960-point k-mesh for the density and further k-points of its own for the field's response): 86 s on 16 vCPUs (AMD EPYC).", "Together these used 48 vCPU-minutes."]}}